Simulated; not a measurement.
{"formula": "Si", "space_group": "P2_1/m", "property": "refractive index and optical absorption", "method": {"name": "r²SCAN by independent particles, moved to HSE06's gap, without excitons, local fields, phonons or spin–orbit coupling", "program": "dft", "known_error": "In our tests on 54 crystals with direct gaps over 1.2 eV, it missed the refractive index measured below the gap by 3% on average, while Abbe numbers were about a quarter too high, and absorption near the edge was often only half the measured."}, "notes": ["The onsets share the error of HSE06's gap. In our tests on 150 semiconductors to which it gave 1 to 4 eV, HSE06 missed the measured gap by 0.3 eV on average, and was up to about 1 eV too narrow in ionic ones."], "caution": "Some of these results are doubtful; see the notes after them.", "structure": {"cell": {"a": 6.631, "b": 3.844, "c": 14.768, "beta": 98.49}, "sites": [["Si", "2e", 0.011, 0.25, 0.2871], ["Si", "2e", 0.2303, 0.25, 0.9219], ["Si", "2e", 0.2835, 0.25, 0.0832], ["Si", "2e", 0.4811, 0.25, 0.6951], ["Si", "2e", 0.5367, 0.25, 0.8586], ["Si", "2e", 0.7081, 0.25, 0.3538], ["Si", "2e", 0.8102, 0.25, 0.6527], ["Si", "2e", 0.8944, 0.25, 0.5021], ["Si", "2e", 0.9581, 0.25, 0.1277]], "relaxed_in": "r²SCAN", "starting_structure": "a calculated one from the Open Quantum Materials Database"}, "values": {"refractive_index_at_long_wavelengths": 3.36, "electronic_permittivity": 11.3, "refractive_index_at_589_nm": 3.85, "refractive_index_at_589_nm_by_polarisation": {"nearly perpendicular to the bc plane": 3.75, "along b": 3.76, "at 5° from c": 4.04}, "birefringence_at_long_wavelengths": 0.137, "birefringence_at_589_nm": 0.288, "abbe_number": null, "onset_of_direct_absorption_at_1_per_μm_eV": 2.0, "onset_above_band_gap_eV": 0.62, "onset_of_direct_absorption_at_10_per_μm_eV": 3.0, "direct_absorption_at_589_nm_per_μm": 1.4, "efficiency_of_an_ideal_solar_cell_0.5_μm_thick_by_direct_absorption_percent": 16.9}, "measured": ["Measured on Si (Fd-3m): electronic permittivity 11.8 (square of refractive index, optical refractive index).", "Measured on Si (cubic, Fd-3m): electronic permittivity 11.7.", "Measured on Si (Fd-3m): electronic permittivity 11.9 (optical frequency).", "Measured on Si (diamond, Fd-3m): refractive index 3.45 (298 K).", "Measured on Si (diamond, Fd-3m): refractive index 3.476 (at 1543 nm, reflectance from nonlinear interferometer visibility).", "Measured on Si (phase not stated): refractive index 3.418 (single crystal, at 299792 nm, at 1 THz, float-zone, high resistivity).", "Measured on Si (Fd-3m): refractive index 3.5 (at 1300 nm).", "Measured on Si (amorphous): refractive index 3.6 (at 1060 nm, 298 K)."], "ground_state": {"method": "r²SCAN", "program": "dft", "energy_above_hull_meV_per_atom": 37, "magnetic_order": "none"}, "notes_on_the_results": {"notes": ["Every transition is moved up by 0.36 eV, which makes the least direct gap 1.38 eV, as in HSE06. That is also its band gap.", "The transition across r²SCAN's least direct gap, at Γ, is weak: its Kane energy 2|p|²/m is 0.12 eV, as a mean over polarisations. That is summed over the 2 transitions within about 0.03 eV of the lowest. The first transition at that point whose mean Kane energy is 1 eV or more lies 1.78 eV higher.", "Direct absorption that is under 1 per μm, but can still matter in a thick piece, begins at the least direct gap of 1.38 eV.", "Some polarisation reaches 1 per μm at 1.86 eV, and at 2.31 eV all of them do, a spread of 0.45 eV. The first polarisation lies along c and the last at 20° from a, 80° apart.", "Up to 8 eV, the mean ε₂, smoothed by 0.1 eV, has a peak of 35 at 4.3 eV.", "Light of 589 nm lies above the direct gap, so the index there is the real part of a complex one, which we haven't tested and which can change fast with the wavelength. The mean index rises by 0.3624 from 656 to 486 nm, for an Abbe number of 7.9, which doesn't count, since the crystal absorbs at or near those wavelengths.", "Sunlight (AM1.5G) offers 33.8 mA/cm² above the band gap of 1.38 eV, of which a film 500 nm thick on a mirror, with no reflection at its front, absorbs 17.3. With only the radiative loss of a perfect absorber with that gap, a film's efficiency would be 16.9%.", "The remaining notes are on the crystal's structure and ground state.", "Another structure of this formula, a measured one (COD 4104917) in space group Fd-3m, lies 37 meV per atom below the crystal.", "At its size, the gap in r²SCAN is typically 20 to 40% too narrow, by our tests, and can be under half the real one."]}, "run_times": {"this_property": ["HSE06 single point with band energies (18 atoms, 40 k-points, bands at 3 k-points): 14 s on 16 vCPUs (AMD EPYC).", "r²SCAN single point with independent-particle optics (18 atoms, 48 k-points, 24-point k-mesh for the optics, 107 bands, k·p interpolation between the k-points): 37 s on 4 vCPUs (AMD EPYC).", "r²SCAN single point with independent-particle optics (18 atoms, 48 k-points, 1 k-point for the optics, 26 empty bands): 9 s on 4 vCPUs (AMD EPYC).", "Together these used 6.8 vCPU-minutes."]}}